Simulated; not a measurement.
{"formula": "Sr4PtO6", "space_group": "R-3c", "property": "elastic stiffness", "method": {"name": "r²SCAN, from the stresses under strains of about 1% with the atoms relaxed, at 0 K", "program": "dft", "known_error": "In our tests of r²SCAN on semiconductors and insulators without moments, the bulk modulus was typically 6% from the measured one (167 crystals), and the shear modulus 4%, mostly too high (57)."}, "notes": ["The constants are the independent ones, in Voigt's notation, with x along a and y in the plane of a and b.", "The first three moduli are a polycrystal's, as Hill's means of Reuss's and Voigt's bounds, and they give the sound speeds and the Debye temperature. The hydrostatic bulk modulus is a single crystal's, in the limit of zero pressure. The minimum conductivity is Cahill's estimate of what vibrations alone would carry in the same solid fully disordered, at high temperature, and isn't the crystal's.", "An elastically stable crystal can still have unstable vibrations.", "The values leave out spin–orbit coupling.", "The remaining notes are on the crystal's structure and ground state.", "In our tests on compounds of Rh, Ir, Pd, Pt or Au with oxygen or a halogen, the gap in r²SCAN was typically 30 to 50% narrower than HSE06's, which may itself be too wide."], "structure": {"cell": {"a": 9.749, "c": 11.913}, "sites": [["Sr", "6a", 0, 0, 0.25], ["Sr", "18e", 0.368, 0, 0.25], ["Pt", "6b", 0, 0, 0], ["O", "36f", 0.0272, 0.1852, 0.4]], "relaxed_in": "r²SCAN", "starting_structure": "a measured one from the Crystallography Open Database"}, "values": {"bulk_modulus_GPa": 105, "shear_modulus_GPa": 54.8, "young_modulus_GPa": 140, "poisson_ratio": 0.28, "elastically_stable": true, "elastic_constants_GPa": {"C11": 164, "C12": 71.4, "C13": 65.5, "C33": 219, "C44": 59.2, "C14": 7.2}, "density_g_per_cm3": 6.52, "hydrostatic_bulk_modulus_GPa": 104, "bulk_modulus_bounds_GPa": [104, 106], "shear_modulus_bounds_GPa": [53.6, 55.9], "universal_anisotropy_index": 0.22, "bulk_over_shear_modulus": 1.92, "young_moduli_along_x_y_z_GPa": [124, 124, 182], "linear_compressibilities_along_x_y_z_per_TPa": [3.57, 3.57, 2.43], "longitudinal_sound_speed_km_per_s": 5.23, "transverse_sound_speed_km_per_s": 2.9, "mean_sound_speed_km_per_s": 3.23, "debye_temperature_K": 391, "minimum_lattice_thermal_conductivity_W_per_m_K": 1.0}, "ground_state": {"method": "r²SCAN", "program": "dft", "energy_above_hull_meV_per_atom": 0, "magnetic_order": "none"}, "run_times": {"this_property": ["r²SCAN relaxation in a fixed cell for the elastic constants, 5 runs (22 atoms, 54 k-points): from 6 s (1 step) to 16 s (4 steps) on 16 vCPUs (AMD EPYC), summing to 58 s."]}}